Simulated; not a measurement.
{"material": "amorphous Si₇₅Ti₁₉Zn₆ oxide", "family": "silicate glasses and oxynitrides", "design": {"base": "Si", "second": "Zn", "second_percent": 6, "third": "Ti", "third_percent": 19, "fourth": null, "fourth_percent": 0, "nitrogen": 0}, "nominal_atomic_percent": {"O": 65.99, "Si": 25.51, "Ti": 6.46, "Zn": 2.04}, "method": "One cell of this glass, which learned potentials quenched from the melt and DFT then relaxed. One cell's values scatter about the glass's. Springs kept the hot anions from pairing. So fast a quench leaves more disorder than a real glass has, and the composition may really crystallise or unmix. VASP then calculated the cells in r²SCAN+rVV10 at one k-point, without spin. A cell counts as relaxed if no force is over 0.15 eV/Å. A learned potential proposes how the ions follow a strain or a field, and directions in which it slides are pinned. That can leave one cell's modulus a fifth too high. The moduli are Voigt's averages, an upper bound. Neighbours are counted within 1.32 times the cation's usual distance to its three nearest anions, and their means are over the cations. The mean bond length averages each kind of bond's median. The formation energy is from the elements' crystals and molecules, whose runs had their own cutoff and k-meshes, with no correction. The electrons' responses are plain r²SCAN's. The spectrum is of independent electrons on a finer mesh, with the empty bands raised by HSE06's shift. Tauc's line is fitted where α is 30,000 to 200,000 per cm, and no gap is given where it ends well below the cells' lowest transitions. The index is at 633 nm, from ε∞ in a finite field, with that spectrum's dispersion.", "check_against_measurements": {"summary": "Against measurements on dense films and bulk glasses of oxides and oxynitrides, this method's mean error, and its root-mean-square error in a change, were: density 1% low and 5% (45 cases); Young's modulus 18% low and 21% (29 cases); index 1% high and 3% (34 cases); dielectric constant κ 3% low and 37% (76 cases); Tauc gap 13% low and 23% (31 cases, and 1 with no value). Over amorphous materials of all sorts, they were 1% high and 2% for 50 bond lengths, and 1% high and 13% for 53 coordination numbers. No formation energy or thermal conductivity was compared.", "properties": {"density": {"bar": "met", "least_change_taken_as_resolved": "12%"}, "Young's modulus": {"bar": "missed, with an error in a change of 21% (23% among films), against a bar of 11% and 64% for predicting no change", "least_change_taken_as_resolved": "26%"}, "refractive index": {"bar": "missed, with an error in a change of 4.1% among films, against a bar of 3.5% and 19% for predicting no change", "least_change_taken_as_resolved": "7%"}, "dielectric constant κ": {"bar": "missed, with an error in a change of 37% (45% among films), against a bar of 15% and 90% for predicting no change", "least_change_taken_as_resolved": "57%"}, "Tauc gap": {"bar": "missed, with an error in a change of 23%, against a bar of 9% and 39% for predicting no change", "least_change_taken_as_resolved": "26%"}, "mean bond length": {"bar": "missed, with an error in a change of 2.7% among films, against a bar of 2% and 22% for predicting no change", "least_change_taken_as_resolved": "4%"}, "mean coordination number": {"bar": "missed, with an error in a change of 13% (15% among films), against a bar of 10% and 69% for predicting no change", "least_change_taken_as_resolved": "17%"}}}, "atoms_in_the_cell": {"O": 66, "Si": 26, "Ti": 6, "Zn": 2}, "density_g_per_cm3": 2.494, "youngs_modulus_gpa": 55.8, "mean_coordination": 4.088, "mean_bond_length_angstrom": 1.687, "formation_energy_ev_per_atom": -2.936, "bulk_modulus_gpa": 34.725, "shear_modulus_gpa": 22.643, "failures": [], "structure_from_the_learned_potential": {"cubic_cell_side_angstrom": 11.373, "positions_angstrom": {"O": [[10.246, 10.786, 7.384], [1.827, 3.598, 2.998], [0.585, 1.548, 3.951], [9.128, 7.59, 8.329], [3.611, 5.149, 1.822], [6.161, 3.107, 6.838], [2.939, 4.858, 7.086], [0.786, 0.78, 6.733], [6.033, 5.993, 1.213], [9.808, 10.304, 4.677], [7.981, 5.402, 4.204], [3.109, 1.163, 9.803], [9.785, 0.537, 0.119], [2.446, 3.438, 0.31], [5.106, 0.903, 1.71], [10.269, 2.046, 8.251], [2.753, 6.179, 9.479], [1.318, 3.342, 8.4], [1.243, 3.504, 5.617], [10.285, 4.642, 9.122], [7.609, 9.919, 8.309], [0.661, 10.185, 0.33], [0.993, 1.21, 1.314], [10.178, 6.777, 1.336], [6.101, 10.095, 5.975], [1.716, 9.855, 6.311], [7.696, 0.964, 7.176], [5.392, 1.71, 10.687], [1.584, 8.436, 8.716], [6.562, 7.695, 7.723], [5.09, 10.577, 3.576], [0.813, 10.506, 2.99], [3.549, 7.975, 7.045], [9.319, 7.784, 3.701], [5.983, 6.118, 5.802], [6.207, 7.32, 3.425], [9.947, 5.326, 6.335], [3.468, 10.16, 1.498], [7.496, 1.659, 0.843], [3.918, 0.147, 5.603], [3.14, 8.33, 10.917], [8.29, 8.495, 6.019], [5.118, 5.684, 8.311], [4.724, 10.425, 10.628], [7.845, 7.958, 1.476], [10.677, 3.892, 3.925], [3.224, 10.463, 8.096], [0.999, 8.06, 1.911], [5.363, 8.502, 1.018], [5.515, 0.449, 8.536], [0.45, 0.215, 9.353], [3.768, 3.748, 9.274], [3.109, 2.17, 7.011], [10.906, 8.505, 5.855], [8.377, 2.852, 5.451], [1.033, 5.42, 1.385], [9.045, 2.822, 10.43], [7.682, 5.315, 7.816], [5.589, 3.437, 1.277], [0.734, 7.157, 10.835], [0.27, 2.563, 10.485], [2.909, 0.727, 3.099], [10.084, 9.355, 1.798], [6.311, 1.174, 4.971], [5.537, 4.796, 3.536], [7.792, 0.571, 9.815]], "Si": [[9.331, 7.956, 2.08], [0.736, 3.164, 4.118], [4.61, 0.5, 9.934], [7.112, 2.053, 6.105], [11.088, 0.67, 7.998], [10.389, 3.074, 9.535], [2.085, 3.466, 6.977], [6.341, 6.089, 7.382], [5.429, 11.186, 5.045], [0.397, 6.829, 1.016], [5.908, 1.947, 0.822], [3.606, 5.214, 8.529], [4.137, 11.268, 2.477], [7.173, 0.1, 8.411], [2.498, 9.066, 7.533], [0.328, 9.54, 1.77], [9.521, 8.715, 4.998], [6.341, 7.479, 1.788], [5.182, 4.821, 1.95], [2.214, 4.361, 1.624], [2.052, 7.552, 9.992], [1.322, 0.68, 2.791], [8.002, 8.525, 7.615], [6.446, 5.921, 4.261], [4.161, 9.311, 0.306], [8.514, 1.401, 10.991]], "Ti": [[0.169, 0.492, 11.175], [2.207, 2.782, 10.011], [11.204, 10.332, 5.889], [9.247, 4.347, 4.958], [9.422, 5.783, 7.989], [2.667, 0.274, 6.828]], "Zn": [[5.142, 8.7, 6.577], [4.798, 2.65, 7.949]]}}, "structure_relaxed_by_dft": {"cubic_cell_side_angstrom": 11.364, "positions_angstrom": {"O": [[10.241, 10.785, 7.379], [1.821, 3.585, 2.996], [0.556, 1.544, 3.938], [9.137, 7.575, 8.321], [3.601, 5.14, 1.826], [6.161, 3.114, 6.83], [2.934, 4.853, 7.083], [0.79, 0.79, 6.714], [6.016, 6.004, 1.22], [9.793, 10.301, 4.683], [7.979, 5.421, 4.21], [3.103, 1.156, 9.783], [9.796, 0.541, 0.122], [2.444, 3.419, 0.315], [5.072, 0.928, 1.707], [10.263, 2.049, 8.242], [2.738, 6.178, 9.474], [1.309, 3.323, 8.39], [1.239, 3.484, 5.612], [10.291, 4.644, 9.127], [7.611, 9.907, 8.292], [0.676, 10.163, 0.313], [1.015, 1.207, 1.302], [10.155, 6.767, 1.327], [6.117, 10.071, 5.956], [1.715, 9.851, 6.312], [7.701, 0.969, 7.176], [5.386, 1.707, 10.667], [1.577, 8.437, 8.708], [6.561, 7.685, 7.722], [5.089, 10.577, 3.566], [0.805, 10.496, 2.978], [3.554, 7.957, 7.046], [9.32, 7.781, 3.691], [5.971, 6.116, 5.807], [6.192, 7.325, 3.437], [9.954, 5.321, 6.334], [3.442, 10.174, 1.496], [7.483, 1.643, 0.846], [3.932, 0.137, 5.614], [3.121, 8.329, 10.916], [8.29, 8.466, 6.013], [5.113, 5.674, 8.316], [4.714, 10.414, 10.62], [7.826, 7.966, 1.483], [10.664, 3.903, 3.914], [3.231, 10.446, 8.089], [0.988, 8.044, 1.91], [5.339, 8.513, 1.036], [5.517, 0.441, 8.523], [0.482, 0.227, 9.332], [3.756, 3.745, 9.274], [3.119, 2.165, 7.005], [10.91, 8.505, 5.838], [8.388, 2.854, 5.453], [1.024, 5.404, 1.373], [9.026, 2.812, 10.412], [7.682, 5.301, 7.811], [5.592, 3.448, 1.256], [0.716, 7.151, 10.821], [0.265, 2.564, 10.486], [2.896, 0.728, 3.13], [10.076, 9.35, 1.785], [6.318, 1.174, 4.971], [5.536, 4.792, 3.534], [7.792, 0.553, 9.815]], "Si": [[9.318, 7.953, 2.071], [0.723, 3.16, 4.112], [4.604, 0.493, 9.917], [7.118, 2.056, 6.103], [11.091, 0.681, 7.986], [10.379, 3.072, 9.532], [2.084, 3.458, 6.97], [6.337, 6.079, 7.387], [5.439, 11.173, 5.039], [0.384, 6.813, 1.011], [5.898, 1.951, 0.813], [3.597, 5.214, 8.529], [4.122, 11.273, 2.483], [7.175, 0.096, 8.406], [2.501, 9.053, 7.525], [0.329, 9.528, 1.755], [9.516, 8.708, 4.991], [6.322, 7.491, 1.799], [5.175, 4.82, 1.948], [2.207, 4.35, 1.623], [2.036, 7.553, 9.987], [1.314, 0.68, 2.788], [8.004, 8.507, 7.611], [6.438, 5.922, 4.265], [4.139, 9.313, 0.313], [8.51, 1.39, 10.988]], "Ti": [[0.186, 0.482, 11.159], [2.194, 2.773, 10.006], [11.197, 10.338, 5.882], [9.243, 4.356, 4.957], [9.42, 5.77, 7.987], [2.678, 0.28, 6.831]], "Zn": [[5.149, 8.668, 6.546], [4.809, 2.659, 7.957]]}}, "run_times": ["melt and quench on the learned potential PET-MAD-S 1.6 (with VASP's single points, to correct its pressure), 6 runs (97 to 100 atoms): 5,844 to 6,441 s each on 4 vCPUs (AMD EPYC).", "r²SCAN+rVV10 relaxation in VASP, 6 runs (97 to 100 atoms): 551 to 1,264 s each on 16 vCPUs (AMD EPYC, Intel Xeon).", "r²SCAN response to a field in VASP, 4 runs (97 to 100 atoms): 991 to 2,124 s each on 16 vCPUs (AMD EPYC, Intel Xeon).", "r²SCAN+rVV10 force constants in VASP, 4 runs (97 to 100 atoms): 1,190 to 1,680 s each on 16 vCPUs (AMD EPYC).", "r²SCAN+rVV10 elastic constants in VASP, 6 runs (97 to 100 atoms): 1,952 to 2,850 s each on 16 vCPUs (AMD EPYC, Intel Xeon).", "HSE06 levels in VASP, 4 runs (97 to 100 atoms): 150 to 243 s each on 16 vCPUs (AMD EPYC, Intel Xeon).", "r²SCAN optical spectrum in VASP, 4 runs (97 to 100 atoms): 570 to 706 s each on 16 vCPUs (AMD EPYC, Intel Xeon).", "r²SCAN response to a field in VASP (again, by damped steps, as the Born charges had missed their sum rule), 3 runs (100 atoms): 1,941 to 2,427 s each on 16 vCPUs (AMD EPYC)."]}